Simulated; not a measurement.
{"formula": "Y2NiCu3Ge4", "space_group": "P-4m2", "property": "Bader charges", "method": {"name": "r²SCAN, with Bader's analysis of the density", "program": "our DFT code", "known_error": "In our tests on over 100 crystals, our DFT code's and VASP's mean charges of an element differed by 0.01 e in the median, and by about 0.3 e at most, in perchlorates, where our DFT code's match a calculation with all the electrons."}, "notes": ["Sites are numbered by element in the order of the structure's list, and are given only where an element's atoms differ by 0.05 e or more.", "A Bader charge is not an oxidation state: in a salt it's usually smaller, and in an alloy it also counts how the atoms share the space.", "Our own script averages the atoms' charges, and gives any maximum of the density on a bond between two like atoms of a non-metal or metalloid to those atoms.", "Electrons between the atoms, as in an electride, count as an atom's unless the density has a maximum there."], "structure": {"cell": {"a": 4.085, "c": 9.916}, "sites": [["Y", "2g", 0, 0.5, 0.2423], ["Ni", "1a", 0, 0, 0], ["Cu", "1b", 0.5, 0.5, 0], ["Cu", "2g", 0, 0.5, 0.6356], ["Ge", "1c", 0.5, 0.5, 0.5], ["Ge", "1d", 0, 0, 0.5], ["Ge", "2g", 0, 0.5, 0.8736]], "relaxed_in": "r²SCAN", "starting_structure": "a calculated one from the Alexandria database"}, "values": {"mean_charges_e": {"Y": 1.74, "Ni": -0.4, "Cu": -0.37, "Ge": -0.49}, "charges_of_unlike_sites_e": {"Cu1": -0.24, "Cu2": -0.44, "Ge1": -0.36, "Ge2": -0.36, "Ge3": -0.62}, "mean_basin_volumes_Å3": {"Y": 15.6, "Ni": 14.6, "Cu": 14.7, "Ge": 18.9}}, "ground_state": {"method": "r²SCAN", "program": "our DFT code", "energy_above_hull_meV_per_atom": 56, "magnetic_order": "none"}, "run_times": {"this_property": ["Our DFT code, r²SCAN single point with Bader charges (10 atoms, 576 k-points): 86 s on 4 vCPUs (Intel Xeon)."]}}